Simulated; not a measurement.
{"formula": "Fe2Rh", "space_group": "Cmmm", "property": "magnetic ground state among collinear orders", "method": {"name": "r²SCAN", "program": "dft", "known_error": "On metals of V to Ni other than oxides and halides in our tests, it told rightly whether a magnet has a net moment or is an antiferromagnet in 82 of 96, made strong magnets' net moments 14% too large on average, and gave moments to 13 of 22 that have no magnetic order. Its competing phases and elements may have used any of our builds. Put on one zero, their energies agreed within 0.13 meV per atom in nine of ten, but about one magnetic run in fifty ended in another state."}, "notes": ["The moments are spins alone, and a site's is that within a sphere whose radius is about 0.4 of its atom's shortest bond.", "A label such as Fe1 counts that element's sites, in the structure's order.", "Moments that are too large can reverse the polarisation's sign, as they do in iron.", "In our tests r²SCAN made most magnetic metals' net moments too large, a few by over half. A weak moment can be several times too large, and even a large one may not be real."], "caution": "Some of these results are doubtful; see the notes after them.", "structure": {"cell": {"a": 4.185, "b": 12.511, "c": 2.946}, "sites": [["Fe", "2a", 0, 0, 0], ["Fe", "2c", 0.5, 0, 0.5], ["Fe", "4i", 0, 0.3388, 0], ["Rh", "4j", 0, 0.1669, 0.5]], "relaxed_in": "r²SCAN", "starting_structure": "a calculated one from the Alexandria database"}, "values": {"magnetic_order": "ferromagnetic", "kind_of_order_is_decided_in_this_method": true, "net_moment_μB_per_formula_unit": 7.0, "magnetisation_T": 2.12, "site_moments_μB": {"Fe1": 3.19, "Fe2": 2.79, "Fe3": 3.28, "Rh": 1.01}, "spin_polarisation_at_fermi_level_percent": -20, "list_of_orders": [{"order": "parallel spins", "energy_meV_per_magnetic_atom": 0}, {"order": "spins opposed in none of the Fe2–Fe3 pairs at 2.50 Å, none of the Fe1–Fe2 pairs at 2.56 Å and all of the Fe3–Fe3 pairs at 3.05 Å", "energy_meV_per_magnetic_atom": 125}, {"order": "spins opposed in none of the Fe2–Fe3 pairs at 2.50 Å, half of the Fe1–Fe2 pairs at 2.56 Å and half of the Fe3–Fe3 pairs at 3.05 Å", "energy_meV_per_magnetic_atom": 223}, {"order": "spins opposed in all of the Fe2–Fe3 pairs at 2.50 Å, none of the Fe1–Fe2 pairs at 2.56 Å and none of the Fe3–Fe3 pairs at 3.05 Å", "energy_meV_per_magnetic_atom": 404}]}, "ground_state": {"method": "r²SCAN", "program": "dft", "energy_above_hull_meV_per_atom": 0}, "notes_on_the_results": {"notes": ["By their coarse meshes of k-points, the list's energies can be several meV off.", "The polarisation is averaged over about 0.1 eV, and is negative since it favours the minority spin.", "This is the lowest state found from 17 collinear starts. The list's distances and energies, per Fe, are from rougher runs with fewer k-points, on the structure relaxed from parallel spins. With the two compared states relaxed and with the full k-points, the best other state lies 120 meV per Fe higher. The list leaves out further states, from +265 up.", "The ground state leaves out spin–orbit coupling, which is strong on Rh, and can change or remove the moments, and with them the order and any gap."]}}